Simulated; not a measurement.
{"formula": "Cs3NaMo2O8", "space_group": "P-3m1", "property": "surface energy and band edges", "of": {"face": "(0 1 -1 1)", "termination": "half a plane of Cs, with O at 0.24 Å beneath it as cut"}, "method": {"name": "r²SCAN on a slab, with HSE06 for the band edges that are marked so", "program": "dft", "known_error": "In our tests on ten faces, ionisation energies were on average 0.4 eV off in HSE06 and 0.8 in r²SCAN, and up to 1.1 and 1.7 too low (MgO), and seven faces' affinities 0.3 and 0.4 eV off on average, and up to 0.9 and 1.2; the surface energy is untested."}, "notes": ["The band edges are the crystal's own, and leave out the face's states in the gap.", "The cut leaves half of one plane on each side, and a face that ends in a whole plane can have very different values.", "The cut breaks 25.5 Cs–O (2.91 to 3.66 Å) and 3.2 Na–O (2.53 Å) bonds per nm², for the two new faces together.", "The slab is bare and stoichiometric. A learned potential (PET-OMat) chose its cut and starting positions, from which r²SCAN relaxed it, with its middle held. A reconstruction may have been missed.", "The remaining notes are on the crystal's structure and ground state.", "In a wide-gap oxide of Ti, V, Nb, Ta, Mo or W, the gap in r²SCAN is typically 0 to 15% below the measured edge of absorption, by our tests."], "values": {"surface_energy_J_per_m2": 0.3, "ionisation_energy_eV": 5.37, "electron_affinity_eV": 0.38, "ionisation_energy_hse06_eV": 6.12, "electron_affinity_hse06_eV": 0.04, "filled_surface_states_above_valence_top_eV": 0.33, "tensile_surface_stress_averaged_over_directions_N_per_m": 0.4, "outer_atoms_move_out_from_slab_middle_A": {"Cs": {"least": -0.45, "greatest": 0.04}}}, "structure": {"cell": {"a": 6.336, "c": 8.24}, "sites": [["Cs", "1a", 0, 0, 0], ["Cs", "2d", "1/3", "2/3", 0.3304], ["Na", "1b", 0, 0, 0.5], ["Mo", "2d", "1/3", "2/3", 0.7642], ["O", "2d", "1/3", "2/3", 0.977], ["O", "6i", 0.1815, 0.8185, 0.6889]], "relaxed_in": "r²SCAN", "starting_structure": "a calculated one from the Open Quantum Materials Database", "slab": {"atoms": 140, "thickness_A": 22.8, "surface_cell": {"a": 6.34, "b": 19.8, "gamma": 90.0}}}, "ground_state": {"method": "r²SCAN", "program": "dft", "energy_above_hull_meV_per_atom": 4, "magnetic_order": "none"}, "notes_on_the_results": {"notes": ["Another cut of this face gives 0.23 J/m²."]}, "run_times": {"this_property": ["The learned potential PET-OMat, first guess at the structure, which DFT may not use (14 atoms): 7 s on 4 vCPUs (AMD EPYC).", "The learned potential PET-OMat, screening and relaxations of candidate slabs, 3 runs (at most 128 atoms): from 1.7 min (1 face) to 10 min (12 faces) on 16 vCPUs (AMD EPYC), summing to 17 min.", "r²SCAN relaxation in a fixed cell, 10 runs (cell with vacuum): from 28 s (56 atoms, 6 k-points, 5 steps) to 2.4 min (140 atoms, 4 k-points, 7 steps) on 16 vCPUs (AMD EPYC), summing to 9.4 min.", "r²SCAN single point, 15 runs (cell with vacuum): from 17 s (56 atoms, 4 k-points) to 2.9 min (140 atoms, 8 k-points) on 16 vCPUs (AMD EPYC), summing to 11 min.", "r²SCAN single point, 4 runs: from 13 s (14 atoms, 48 k-points) to 48 s (28 atoms, 48 k-points) on 4 vCPUs (AMD EPYC), summing to 1.8 min.", "r²SCAN single point with band energies, 5 runs (cell with vacuum): from 91 s (84 atoms, 8 k-points, bands at 14 k-points) to 4.2 min (140 atoms, 8 k-points, bands at 10 k-points) on 16 vCPUs (AMD EPYC), summing to 12 min.", "r²SCAN single point with band energies, 2 runs (14 atoms, bands at 1 k-point): 7 s (18 k-points) and 7 s (36 k-points) on 4 vCPUs (AMD EPYC).", "HSE06 single point with band energies (14 atoms, 18 k-points, bands at 1 k-point): 9 s on 16 vCPUs (AMD EPYC).", "HSE06 single point, 5 runs (cell with vacuum): from 78 s (56 atoms, 4 k-points) to 1.9 min (84 atoms, 2 k-points) on 16 vCPUs (AMD EPYC), summing to 8.1 min.", "Together these used 16 vCPU-hours.", "These runs were for 5 cuts of its faces together."]}}